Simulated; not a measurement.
{"formula": "Al2GeSe", "space_group": "I-42d", "property": "point defect", "of": {"defect": "Se on Al's site"}, "method": {"name": "DD-RSH-CAM supercell at one k-point, with the atoms held where r²SCAN left them after a search in PBEsol, and corrected for its size", "program": "VASP 6.6.1, with our DFT code for the band gap and the permittivities, and pydefect 0.10.1 for the correction", "known_error": "This sort of defect wasn't checked systematically, but donors' levels deeper than 0.1 eV were 0.4 eV from measured ones on average, and anion vacancies' 0.2 eV."}, "notes": ["Charges from +3 to −1 were calculated, in a supercell of 48 atoms whose images lie 10.7 Å apart. There, at one mean-value k-point, away from Γ, VASP relaxed 24 defect structures with PBEsol, and then, with r²SCAN, the best at each charge that the defect held. A relaxation stops, often at its first step in the second functional, once it is predicted to gain under 4 meV more in the first or 8 meV in the second, and that gain is counted. One that runs out of steps may have up to 50 meV left. The size correction (after Kumagai and Oba) uses a static permittivity of 12.1 to 12.4 by axis.", "Only the nearest neighbours are listed, so longer bonds may be left out.", "The remaining notes are on the crystal's structure and ground state.", "The gap in r²SCAN is typically 20 to 30% too narrow, by our tests."], "caution": "Some of these results are doubtful; see the notes after them.", "structure": {"cell": {"a": 5.723, "c": 11.576}, "sites": [["Al", "8d", 0.2317, 0.25, 0.125], ["Ge", "4a", 0, 0, 0], ["Se", "4b", 0, 0, 0.5]], "relaxed_in": "r²SCAN", "starting_structure": "a calculated one from the Alexandria database"}, "values": {"host_band_gap_eV": 1.89, "stable_charges": [1, 0, -1], "transition_levels": [{"charges": "+1/0", "above_valence_band_eV": 0.36, "below_conduction_band_eV": 1.53}, {"charges": "0/-1", "above_valence_band_eV": 0.86, "below_conduction_band_eV": 1.03}]}, "ground_state": {"method": "r²SCAN", "program": "our DFT code", "energy_above_hull_meV_per_atom": 13, "magnetic_order": "none"}, "notes_on_the_results": {"notes": ["VASP then ran DD-RSH-CAM on six of the defect's structures and on the perfect cell, with the atoms held. Those are the states that were stable in r²SCAN or might become so, and the hybrid hasn't tested any other charge. The valence-band top is the perfect cell's highest level, moved by r²SCAN's step from its k-point to the true top, and the gap of 1.9 eV is DD-RSH-CAM's by our DFT code. DD-RSH-CAM's share of exact exchange falls from 100% at short range to 11% at long range, which is the inverse of the crystal's electronic permittivity, and is half way between at 0.4 Å.", "As the Fermi level rises through the gap, the defect's charge goes from +1 to 0, then −1. (+1/0) lies 0.36 eV above the valence-band top and 1.53 eV below the conduction-band bottom. (0/−1) lies 0.86 eV above the valence-band top and 1.03 eV below the conduction-band bottom.", "Counting from the valence-band top, the study from r²SCAN's energies, in HSE06's gap of 1.8 eV, has (+1/0) at 0.39 eV; (0/−1) at 0.85 eV. That puts (+1/0) 1.42 eV and (0/−1) 0.96 eV below HSE06's conduction-band bottom. Not all of that study's levels are settled.", "At a charge of +1, it has 2 Ge at 2.41 Å and 1 Se at 2.89 Å, where Al had 2 Ge at 2.43 Å and 2 Se at 2.55 Å (of which 1 Se is now 3.62 Å away), and lies 1.1 Å off the site. At a charge of 0, with one unpaired electron and 41% of the atoms' spin on one Se, it has 2 Ge at 2.42 Å, where Al had 2 Ge at 2.43 Å and 2 Se at 2.55 Å (of which 2 Se are now 3.00 to 3.57 Å away), and lies 1.1 Å off the site. At a charge of −1, it has 2 Ge at 2.42 Å, where Al had 2 Ge at 2.43 Å and 2 Se at 2.55 Å (of which 2 Se are now 3.09 to 3.45 Å away), and lies 0.9 Å off the site."]}, "run_times": {"this_property": ["Our DFT code, r²SCAN DFPT permittivity and Born charges with their ground state (8 atoms, 75 k-points, further k-points of its own for the field's response): 28 s on 4 vCPUs (AMD EPYC).", "Our DFT code, RPA@r²SCAN dielectric matrix at one q-point with its ground state (8 atoms, 4 k-points, 791 empty bands, 150 eV screening cutoff): 18 s on 16 vCPUs (AMD EPYC).", "Our DFT code, DD-RSH-CAM single point (8 atoms, 75 k-points): 38 s on 16 vCPUs (AMD EPYC).", "Our DFT code, DD-RSH-CAM's screened stand-in single point with band energies (8 atoms, 75 k-points, bands at 6 k-points): 89 s on 16 vCPUs (AMD EPYC).", "Our DFT code, r²SCAN single point (8 atoms, 75 k-points): 6 s on 4 vCPUs (AMD EPYC).", "Our DFT code, HSE06 single point with band energies (8 atoms, 75 k-points, bands at 6 k-points): 67 s on 16 vCPUs (AMD EPYC).", "Our DFT code, r²SCAN single point with band energies (8 atoms, 5×5×5 k-mesh, bands at 4 k-points): 7 s on 4 vCPUs (AMD EPYC).", "Our DFT code, r²SCAN DFPT Γ-point phonons, permittivity and Born charges with their ground state (8 atoms, 75 k-points, further k-points of its own for the field's response): 32 s on 16 vCPUs (AMD EPYC).", "pydefect, finite-size charge corrections, 32 runs: 2 to 3 s each on 4 vCPUs, summing to 75 s.", "Its runs, timed or not, include those on the perfect crystal, and the semilocal search for the defect's structures."]}}